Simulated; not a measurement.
{"material": "MoSTe on HfSeS", "family": "stacked monolayers of transition-metal dichalcogenides", "design": {"first": "HfSeS", "second": "MoSTe"}, "what": "The band offsets of one monolayer on another. The barrier for an electron is the second sheet's conduction edge less the first's, and for a hole the first's valence edge less the second's. Where a sheet's two faces are of different elements, the one named last faces the other sheet. A polar sheet's free structure may be given either way up. No sheet's stability was tested. Structures are Cartesian, in Å.", "method": "Each free sheet is relaxed in r²SCAN+rVV10 within its structure type, after a rough relaxation in PBEsol. Its band edges against the vacuum are HSE06's, with r²SCAN's shift by spin–orbit coupling. A slightly strained common cell, relaxed in r²SCAN+rVV10, adds the dipole that joining makes. It stands for a twisted or incommensurate stack, on which the spacing and binding depend. The sheets' mixing of states and screening of each other are left out, as are excitons, and an alloy is one ordered cell. All is in VASP, without spin polarisation.", "check_against_measurements": {"summary": "Five measured barriers for electrons, all between dichalcogenides of Mo, W or Pt, were missed by 0.07 eV on average, and the difference between two that share a sheet by 0.13 eV, against 0.29 for predicting no change. Three are differences of excitons' energies that neglect their binding, so are probably too small (Baranowski 2017, Catanzaro 2023, Zhao 2024), one is converted from a valence offset (Li 2021, with Goryca 2019's gaps), and the only one from tunnelling spectra was missed by 0.26 eV (Zhang 2025). No polar sheet, no sheet of Zr, Hf or Pd, and no gap or binding energy was checked.", "properties": {"barrier for electrons": {"bar": "missed, with only five measured junctions and four independent changes, where it asks for six of each (their error in a change was 0.13 eV, against 0.29 for predicting none)", "least_change_taken_as_resolved": "0.3 eV"}}, "failed": {"barrier for holes": "an error in a change of 1.12 eV, against a bar of 0.35 and 1.07 for predicting no change, mostly through three doubtful measurements among nine"}}, "caution": "Some of these results are doubtful; see the notes after them.", "first": {"name": "HfSeS", "formula": "HfSeS", "structure_type": "octahedra, like CdI₂", "edges_against_the_facing_vacuum_eV": {"r2SCAN": {"valence": -6.076, "conduction": -4.917}, "HSE06": {"valence": -6.325, "conduction": -4.769}, "HSE06_with_spin_orbit_shift": {"valence": -6.178, "conduction": -4.767}}, "edges_in_this_cell's_zone": ["Γ", "M"], "gap_eV": 1.411, "least_direct_gap_eV": 2.289, "vacuum_rise_from_far_to_facing_side_eV": -0.069, "before_relaxing": {"symbols": ["S", "Hf", "Se"], "cell": [[3.6465, 0.0, 0.0], [-1.82325, 3.157962, 0.0], [0.0, 0.0, 17.129279]], "positions": [[-0.0, 2.105308, 7.0], [0.0, 0.0, 8.438812], [1.82325, 1.052654, 10.129279]]}, "relaxed": {"symbols": ["S", "Hf", "Se"], "cell": [[3.689182, 0.0, 0.0], [-1.844591, 3.194925, 0.0], [0.0, 0.0, 16.992775]], "positions": [[-0.0, 2.12995, 7.0], [-0.0, 0.0, 8.385896], [1.844591, 1.064975, 9.992775]]}}, "second": {"name": "MoSTe", "formula": "MoTeS", "structure_type": "trigonal prisms, like MoS₂", "edges_against_the_facing_vacuum_eV": {"r2SCAN": {"valence": -4.525, "conduction": -3.407}, "HSE06": {"valence": -4.752, "conduction": -3.243}, "HSE06_with_spin_orbit_shift": {"valence": -4.738, "conduction": -3.248}}, "edges_in_this_cell's_zone": ["0.06 Å⁻¹ from Γ", "K"], "gap_eV": 1.49, "least_direct_gap_eV": 1.747, "vacuum_rise_from_far_to_facing_side_eV": -1.564, "before_relaxing": {"symbols": ["S", "Mo", "Te"], "cell": [[3.1571, 0.0, 0.0], [-1.57855, 2.734129, 0.0], [0.0, 0.0, 17.622371]], "positions": [[-0.0, 1.822753, 7.0], [0.0, 0.0, 8.576602], [-0.0, 1.822753, 10.622371]]}, "relaxed": {"symbols": ["S", "Mo", "Te"], "cell": [[3.353592, 0.0, 0.0], [-1.676796, 2.904296, 0.0], [0.0, 0.0, 17.358721]], "positions": [[-0.0, 1.936197, 7.0], [-0.0, 0.0, 8.468787], [-0.0, 1.936197, 10.358721]]}}, "alignment": "type II or III, which this method doesn't settle. In the free sheets the conduction edge of HfSeS is 0.03 eV below the valence edge of MoSTe, and with the dipole it is 0.17 eV above", "barriers_from_first_into_second_eV": {"electron": 1.318, "hole": -1.24}, "stack": {"principal_strains": [[0.0155, 0.0155], [-0.0148, -0.0148]], "spacing_A": 3.63, "rigid_binding_meV_per_A2": 15.91, "rise_of_second_sheet_by_the_dipole_eV": -0.2, "before_relaxing": {"symbols": ["S", "Hf", "Se", "S", "Hf", "Se", "S", "Hf", "Se", "S", "Hf", "Se", "S", "Hf", "Se", "S", "Hf", "Se", "S", "Hf", "Se", "S", "Mo", "Te", "S", "Mo", "Te", "S", "Mo", "Te", "S", "Mo", "Te", "S", "Mo", "Te", "S", "Mo", "Te", "S", "Mo", "Te", "S", "Mo", "Te", "S", "Mo", "Te"], "cell": [[9.911853, 0.0, 0.0], [4.955927, 8.583916, 0.0], [0.0, 0.0, 23.843496]], "positions": [[9.911853, 5.722611, 9.992775], [8.495874, 7.357643, 8.606879], [7.787885, 5.313853, 7.0], [3.539948, 4.496337, 9.992775], [12.035822, 6.131369, 8.606879], [11.327832, 4.087579, 7.0], [7.079895, 3.270063, 9.992775], [5.663916, 4.905095, 8.606879], [4.955927, 2.861305, 7.0], [10.619843, 2.04379, 9.992775], [9.203864, 3.678821, 8.606879], [8.495874, 1.635032, 7.0], [4.247937, 0.817516, 9.992775], [2.831958, 2.452548, 8.606879], [2.123969, 0.408758, 7.0], [12.743811, 8.175158, 9.992775], [6.371906, 1.226274, 8.606879], [10.619843, 7.7664, 7.0], [6.371906, 6.948885, 9.992775], [0.0, 0.0, 8.606879], [4.247937, 6.540127, 7.0], [5.265926, 4.938843, 16.843496], [3.613951, 5.892611, 15.374709], [5.265926, 4.938843, 13.484775], [8.569877, 4.938843, 16.843496], [6.917902, 5.892611, 15.374709], [8.569877, 4.938843, 13.484775], [11.873828, 4.938843, 16.843496], [10.221853, 5.892611, 15.374709], [11.873828, 4.938843, 13.484775], [3.613951, 2.077537, 16.843496], [1.961976, 3.031305, 15.374709], [3.613951, 2.077537, 13.484775], [6.917902, 2.077537, 16.843496], [5.265927, 3.031305, 15.374709], [6.917902, 2.077537, 13.484775], [10.221853, 2.077537, 16.843496], [8.569878, 3.031305, 15.374709], [10.221853, 2.077537, 13.484775], [6.917902, 7.800148, 16.843496], [0.31, 0.17, 15.374709], [6.917902, 7.800148, 13.484775], [10.221853, 7.800148, 16.843496], [3.613951, 0.17, 15.374709], [10.221853, 7.800148, 13.484775], [13.525804, 7.800148, 16.843496], [6.917902, 0.17, 15.374709], [13.525804, 7.800148, 13.484775]]}, "relaxed": {"symbols": ["S", "Hf", "Se", "S", "Hf", "Se", "S", "Hf", "Se", "S", "Hf", "Se", "S", "Hf", "Se", "S", "Hf", "Se", "S", "Hf", "Se", "S", "Mo", "Te", "S", "Mo", "Te", "S", "Mo", "Te", "S", "Mo", "Te", "S", "Mo", "Te", "S", "Mo", "Te", "S", "Mo", "Te", "S", "Mo", "Te", "S", "Mo", "Te"], "cell": [[9.911853, 0.0, 0.0], [4.955927, 8.583916, 0.0], [0.0, 0.0, 23.975161]], "positions": [[9.913257, 5.723421, 9.948012], [8.496163, 7.358134, 8.582633], [7.78879, 5.314268, 7.000246], [3.541793, 4.497408, 9.948101], [12.035471, 6.131414, 8.582393], [11.327377, 4.088789, 7.000395], [7.081155, 3.270696, 9.945879], [5.664149, 4.904942, 8.58124], [4.955558, 2.861119, 7.001369], [10.62416, 2.042051, 9.938396], [9.202988, 3.679261, 8.581409], [8.495591, 1.635361, 7.000481], [4.245598, 0.816191, 9.947899], [2.832218, 2.453394, 8.580957], [2.124438, 0.407866, 7.000295], [12.739506, 8.180209, 9.943515], [6.371032, 1.225524, 8.581466], [10.619189, 7.765801, 7.0], [6.367581, 6.944824, 9.944778], [0.000173, -0.000353, 8.580057], [4.247227, 6.540347, 7.0003], [5.266558, 4.938305, 16.973497], [3.614433, 5.890845, 15.488562], [5.267629, 4.93938, 13.572565], [8.569824, 4.93893, 16.973173], [6.917959, 5.893234, 15.488084], [8.567418, 4.938487, 13.572118], [11.873458, 4.938957, 16.973285], [10.221088, 5.892532, 15.486428], [11.871783, 4.939039, 13.572164], [3.614562, 2.07747, 16.973675], [1.961951, 3.0324, 15.49017], [3.612473, 2.080587, 13.574327], [6.917446, 2.076497, 16.973906], [5.266062, 3.031533, 15.488154], [6.917668, 2.073556, 13.576206], [10.221752, 2.07783, 16.975161], [8.567732, 3.031774, 15.490606], [10.218963, 2.078026, 13.584894], [6.919445, 7.79983, 16.973996], [0.310997, 0.169691, 15.492623], [6.920398, 7.804782, 13.577568], [10.222271, 7.799283, 16.972755], [3.615838, 0.171352, 15.488104], [10.223213, 7.799849, 13.569951], [13.526139, 7.798777, 16.974297], [6.918391, 0.168327, 15.488947], [13.530065, 7.798141, 13.579568]]}}, "notes_on_the_results": {"warnings": ["Whatever its alignment is said to be, the junction has next to no gap, by HSE06's or r²SCAN's edges or at the k-points of the strained stack. Electrons can then cross between the sheets, which the stack's coarse k-mesh counts badly, so the dipole, the barriers and the type of alignment are unreliable."]}, "run_times": ["r²SCAN+rVV10 relaxation of a free sheet in VASP, on 9×9 k-points (3 atoms): 1,118 s on 16 vCPUs (AMD EPYC).", "r²SCAN and HSE06 bands of a free sheet in VASP, on 12×12 k-points (3 atoms): 145 s on 16 vCPUs (Intel Xeon).", "r²SCAN bands of a free sheet with spin–orbit coupling in VASP, on 24×24 k-points (3 atoms): 318 s on 16 vCPUs (Intel Xeon).", "r²SCAN+rVV10 relaxation of a free sheet in VASP, on 10×10 k-points (3 atoms): 472 s on 16 vCPUs (Intel Xeon).", "r²SCAN and HSE06 bands of a free sheet in VASP, on 18×18 k-points (3 atoms): 262 s on 16 vCPUs (Intel Xeon).", "r²SCAN bands of a free sheet with spin–orbit coupling in VASP, on 36×36 k-points (3 atoms): 470 s on 16 vCPUs (Intel Xeon).", "r²SCAN+rVV10 search for the stack's spacing in VASP, on 3×3 k-points (48 atoms): 2,458 s on 16 vCPUs (Intel Xeon).", "r²SCAN+rVV10 relaxation of the stack in VASP, on 3×3 k-points (48 atoms): 2,387 s on 16 vCPUs (Intel Xeon).", "r²SCAN+rVV10 energy and dipole of the stack in VASP, on 3×3 k-points (48 atoms): 2,986 s on 16 vCPUs (Intel Xeon).", "r²SCAN+rVV10 energy and dipole of the stack's lower sheet in VASP, on 3×3 k-points (21 atoms): 1,564 s on 16 vCPUs (AMD EPYC).", "r²SCAN+rVV10 energy and dipole of the stack's upper sheet in VASP, on 3×3 k-points (27 atoms): 555 s on 16 vCPUs (AMD EPYC)."]}